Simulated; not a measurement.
{"formula": "Na3PuSb2Te6", "space_group": "C2/m", "property": "effective masses", "method": {"name": "r²SCAN+rVV10 without spin–orbit coupling or phonons, as the bare bands' conductivity masses, averaged over each edge's carriers at 300 K", "program": "The DFT code and BoltzTraP2 26.3.1", "known_error": "We have no test on magnets or on bands as narrow as its electrons', whose masses depend strongly on the functional, and whose real carriers often hop as small polarons."}, "notes": ["A carrier's mass is the harmonic mean over directions.", "The distance to the next band is the least at one k-point, among the states within 0.1 eV of the edge.", "A density-of-states mass is that of one band with both spins which would hold as many carriers.", "The moments are held in their order, which a real crystal may have lost at 300 K. Another order, even of nearly the same energy, can halve or double a heavy mass.", "In reality an actinide's 5f bands are much changed by spin–orbit coupling and by correlation, which are left out, so the figures for any edge that is made of them are only a rough guide.", "Coordinates of k are in the reciprocal axes of the conventional cell.", "The remaining notes are on the crystal's structure and ground state.", "A partly filled 5f shell has several states in r²SCAN, and a calculation can end in one that is up to 0.1 eV per atom above the lowest, with another gap and another ranking of the magnetic orders.", "With moments on an open 5f shell, the gap in r²SCAN+rVV10 was typically one to two thirds of HSE06's in our tests, both without spin–orbit coupling, which may narrow them.", "r²SCAN+rVV10 can choose the wrong magnetic order, or give one to a crystal that really has none."], "caution": "Some of these results are doubtful; see the notes after them.", "structure": {"cell": {"a": 7.667, "b": 13.313, "c": 7.867, "beta": 109.03}, "sites": [["Na", "2a", 0, 0, 0], ["Na", "4g", 0, 0.332, 0], ["Pu", "2d", 0, 0.5, 0.5], ["Sb", "4h", 0, 0.1671, 0.5], ["Te", "4i", 0.239, 0, 0.7388], ["Te", "8j", 0.2477, 0.3298, 0.7342]], "relaxed_in": "r²SCAN+rVV10", "starting_structure": "a calculated one from the Alexandria database"}, "values": {"electron_mass_mₑ": 10, "electron_masses_by_direction_mₑ": {"at 9° from a": 7.5, "along b": 8.2, "at 9° from the normal to the ab plane": 29}, "electron_density_of_states_mass_mₑ": 8.4, "effective_density_of_conduction_states_at_300_K_per_cm3": 6.1e+20, "conduction_bottom_at": "zone-boundary point k = (0.5, 0.5, −0.5)", "distance_to_the_next_conduction_band_of_its_spin_eV": 0.0, "distance_to_the_conduction_bottom_of_the_other_spin_eV": 0.7, "hole_mass_mₑ": 0.58, "hole_masses_by_direction_mₑ": {"along b": 0.29, "at 3° from the normal to the bc plane": 0.7, "at 3° from c": 2.8}, "hole_density_of_states_mass_mₑ": 1.3, "effective_density_of_valence_states_at_300_K_per_cm3": 3.5e+19, "valence_top_at": "zone-boundary point k = (0.5, 0.5, 0)", "distance_to_the_next_valence_band_of_its_spin_eV": 0.11, "distance_to_the_valence_top_of_the_other_spin_eV": 0.2}, "ground_state": {"method": "r²SCAN+rVV10", "program": "dft", "energy_above_hull_meV_per_atom": 5, "magnetic_order": "ferromagnetic", "kind_of_order_is_decided_in_this_method": false}, "notes_on_the_results": {"notes": ["The conduction band comes within 0.02 eV of its bottom at the zone-boundary point k = (0.5, 0.5, 0) too.", "The gap of these bands, 0.76 eV, is well under HSE06's, 1.74, so a light band's mass is probably too light.", "The remaining notes are on the crystal's structure and ground state.", "The ground state's moments on plutonium are the spins alone, without the orbital moments that spin–orbit coupling brings. The real moments on plutonium, and their order, may be quite different, or they may vanish.", "The magnetic order is undecided, since the states that were compared may fill their orbitals differently."]}, "run_times": {"this_property": ["r²SCAN+rVV10 single point with band energies, 6 runs (12 atoms, 108 k-points, spin-polarised): from 3.1 min (bands at 320 k-points) to 5.2 min (bands at 278 k-points) on 16 vCPUs (Intel Xeon), summing to 24 min.", "BoltzTraP2, band interpolation and Boltzmann transport (12 atoms, 8 bands, 759 irreducible k-points): 34 s on 4 vCPUs (AMD EPYC).", "Together these used 6.3 vCPU-hours."]}}